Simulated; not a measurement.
{"formula": "RbNpO2(NO3)3", "space_group": "R-3c", "property": "Bader charges", "method": {"name": "r²SCAN+U (U = 1 eV on Np), with Bader's analysis of the density", "program": "our DFT code", "known_error": "In our tests on over 100 crystals, our DFT code's and VASP's mean charges of an element differed by 0.01 e in the median, and by about 0.3 e at most, in perchlorates, where our DFT code's match a calculation with all the electrons."}, "notes": ["Sites are numbered by element in the order of the structure's list, and are given only where an element's atoms differ by 0.05 e or more.", "A Bader charge is not an oxidation state: in a salt it's usually smaller, and in an alloy it also counts how the atoms share the space.", "Our own script averages the atoms' charges, and gives any maximum of the density on a bond between two like atoms of a non-metal or metalloid to those atoms.", "The values leave out spin–orbit coupling.", "The remaining notes are on the crystal's structure and ground state.", "The ground state's moments on neptunium are the spins alone, without the orbital moments that spin–orbit coupling brings. The real moments on neptunium, and their order, may be quite different, or they may vanish.", "With spin–orbit coupling a gap in r²SCAN+U is usually too narrow, so it needn't be nearer the real one than the gap without.", "r²SCAN+U can choose the wrong magnetic order, or give one to a crystal that really has none."], "caution": "The crystal's structure or ground state is in some doubt; see the notes after the results.", "structure": {"cell": {"a": 9.376, "c": 18.852}, "sites": [["Rb", "6b", 0, 0, 0], ["Np", "6a", 0, 0, 0.25], ["N", "18e", 0.3102, 0, 0.25], ["O", "12c", 0, 0, 0.1576], ["O", "18e", 0.4395, 0, 0.25], ["O", "36f", 0.0295, 0.495, 0.9114]], "relaxed_in": "r²SCAN+U (U = 1 eV on Np)", "starting_structure": "a measured one from the Crystallography Open Database"}, "values": {"mean_charges_e": {"Rb": 0.93, "Np": 2.89, "N": 0.89, "O": -0.59}, "charges_of_unlike_sites_e": {"O1": -0.84, "O2": -0.47, "O3": -0.57}, "mean_basin_volumes_Å3": {"Rb": 26.4, "Np": 14.5, "N": 6.1, "O": 16.0}}, "ground_state": {"method": "r²SCAN+U", "program": "our DFT code", "energy_above_hull_meV_per_atom": 0, "magnetic_order": "ferromagnetic", "kind_of_order_is_decided_in_this_method": false}, "notes_on_the_results": {"notes": ["The remaining notes are on the crystal's structure and ground state.", "The magnetic order is undecided, since the lowest states are too close to rank with confidence.", "An order of the f orbitals strains the crystal by up to 0.3% and shifts atoms by up to 0.02 Å, which is averaged out in the structure that is given."]}, "run_times": {"this_property": ["Our DFT code, r²SCAN+U single point with Bader charges (32 atoms, 80 k-points, spin-polarised): 55 s on 16 vCPUs (AMD EPYC)."]}}